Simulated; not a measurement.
{"formula": "InAl2CrSe6", "space_group": "C2/c", "property": "refractive index and optical absorption", "method": {"name": "r²SCAN by independent particles, moved to HSE06's gap, without excitons, local fields, phonons or spin–orbit coupling", "program": "dft", "known_error": "We have no test on magnets, and in our tests on 54 other crystals with direct gaps over 1.2 eV, it missed the refractive index measured below the gap by 3% on average."}, "notes": ["In a magnet one shift for all transitions is crude, and those within an ion's own shell, which colour many such crystals, are missing.", "Spin–orbit coupling, which is left out, may change the gap and this spectrum.", "HSE06 can open a false gap in a magnetic chalcogenide, pnictide or intermetallic compound of V, Cr, Fe, Co or Ni that is really a metal, or make a real gap far too wide: in one of our tests three times the measured one.", "The onsets share the error of HSE06's gap. In our tests on 44 magnetic insulators of 3d metals, HSE06 missed the measured gap, mostly an edge of absorption, by 0.7 eV on average, and was usually too wide.", "The remaining notes are on the crystal's structure and ground state.", "r²SCAN can choose the wrong magnetic order, or give one to a crystal that really has none."], "caution": "Some of these results are doubtful; see the notes after them.", "structure": {"cell": {"a": 12.554, "b": 11.523, "c": 6.676, "beta": 101.78}, "sites": [["In", "4e", 0, 0.2321, 0.25], ["Al", "8f", 0.1906, 0.0931, 0.7986], ["Cr", "4e", 0, 0.5888, 0.25], ["Se", "8f", 0.1097, 0.4198, 0.1179], ["Se", "8f", 0.128, 0.2678, 0.6216], ["Se", "8f", 0.1322, 0.0771, 0.1114]], "relaxed_in": "r²SCAN", "starting_structure": "a calculated one from the Alexandria database"}, "values": {"refractive_index_at_long_wavelengths": 2.79, "electronic_permittivity": 7.77, "refractive_index_at_589_nm": 3.26, "refractive_index_at_589_nm_by_polarisation": {"at 25° from c": 3.2, "along b": 3.27, "at 14° from a": 3.32}, "birefringence_at_long_wavelengths": 0.034, "birefringence_at_589_nm": 0.122, "abbe_number": null, "onset_of_direct_absorption_at_1_per_μm_eV": 1.71, "onset_above_band_gap_eV": 0.13, "onset_of_direct_absorption_at_10_per_μm_eV": 2.38, "direct_absorption_at_589_nm_per_μm": 7.1, "efficiency_of_an_ideal_solar_cell_0.5_μm_thick_by_direct_absorption_percent": 26.2}, "ground_state": {"method": "r²SCAN", "program": "dft", "energy_above_hull_meV_per_atom": 78, "magnetic_order": "antiferromagnetic"}, "notes_on_the_results": {"notes": ["Every transition is moved up by 0.56 eV, which makes the least direct gap 1.63 eV, as in HSE06. The band gap in HSE06 is 1.58 eV, and without phonons nothing is absorbed between the two.", "The transition across r²SCAN's least direct gap is weak: its Kane energy 2|p|²/m is 0.01 eV, as a mean over polarisations. The first transition at that point whose mean Kane energy is 1 eV or more lies 1.45 eV higher.", "The polarisations' onsets lie close together: their spread, from where one reaches 1 per μm to where all do, is 0.05 eV.", "Up to 9 eV, the mean ε₂, smoothed by 0.1 eV, has a peak of 8.3 at 6.0 eV.", "Light of 589 nm lies above the direct gap, so the index there is the real part of a complex one, which we haven't tested and which can change fast with the wavelength. The mean index rises by 0.0627 from 656 to 486 nm, for an Abbe number of 36.0, which doesn't count, since the crystal absorbs at or near those wavelengths.", "Sunlight (AM1.5G) offers 26.1 mA/cm² above the band gap of 1.58 eV, of which a film 500 nm thick on a mirror, with no reflection at its front, absorbs 22.2. With only the radiative loss of a perfect absorber with that gap, a film's efficiency would be 26.2%.", "The remaining notes are on the crystal's structure and ground state.", "Without a U, the gap in r²SCAN of a compound with moments on an open d shell can be several times too narrow."]}, "run_times": {"this_property": ["HSE06 single point with band energies (40 atoms, 6 k-points, bands at 10 k-points, spin-polarised): 1.8 min on 32 vCPUs (Intel Xeon).", "r²SCAN single point with independent-particle optics (40 atoms, 48 k-points, 12-point k-mesh for the optics, 452 bands, k·p interpolation between the k-points, spin-polarised): 2.5 min on 16 vCPUs (AMD EPYC).", "r²SCAN single point with independent-particle optics (40 atoms, 48 k-points, 1 k-point for the optics, 78 empty bands, spin-polarised): 88 s on 16 vCPUs (AMD EPYC).", "Together these used 2.0 vCPU-hours."]}}